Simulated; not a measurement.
{"formula": "CaYGa3", "space_group": "Cmcm", "property": "optical response and colour of a metal", "method": {"name": "r²SCAN", "program": "dft", "known_error": "In our tests on 21 metals, its reflectance near 633 nm missed the measured one by 4 percentage points in the median, but by 19 to 28 in copper, TiN and AuAl₂, and in an earlier test by 38 in VN."}, "notes": ["The spectrum is that of independent particles, without local fields or spin–orbit coupling. The free electrons' damping isn't calculated, but taken as 0.1 eV. The transitions between bands are smeared by 0.1 eV, and their lifetimes, which would smooth peaks and dips, are left out.", "A reflectance is a flat surface's at normal incidence, and the colour is that of its mirror reflection in daylight. They and ε are means over polarisations. The film is free-standing and has that mean ε, and the sunlight is AM1.5G. The sphere is far smaller than the wavelength, and a value for a range is a mean over photon energy. The dip is the lowest clear local minimum from 390 to 750 nm, and its place is only rough.", "The lowest plasmon is taken as the first energy at which ε₁ rises through zero with an ε₂ under 2, or under 5 if that zero is sharp. The strongest peak of energy loss can lie far higher. Over 8 eV ε₁ often grazes zero, so the plasmon can be many eV wide, and another zero could have counted. Its energy hasn't been tested against measurement."], "structure": {"cell": {"a": 4.205, "b": 25.966, "c": 4.185}, "sites": [["Ca", "4c", 0, 0.2034, 0.25], ["Y", "4c", 0, 0.9302, 0.25], ["Ga", "4c", 0, 0.3316, 0.25], ["Ga", "4c", 0, 0.5235, 0.25], ["Ga", "4c", 0, 0.6166, 0.25]], "relaxed_in": "r²SCAN", "starting_structure": "a calculated one from the Alexandria database"}, "values": {"unscreened_plasma_energy_of_free_electrons_eV": 3.46, "least_unscreened_plasma_energy_over_polarisations_eV": 2.04, "polarisation_of_plasmon_and_onset": "along c", "lowest_plasmon_eV": 13.24, "interband_onset_eV": null, "reflectance_percent": {"450 nm": 42, "550 nm": 50, "633 nm": 44, "650 nm": 44}, "permittivity_at_633_nm": {"ε1": 5.0, "ε2": 16}, "dip_in_reflectance": {"wavelength_nm": 420, "reflectance_percent": 38}, "interband_ε2": {"0.5 eV": 27, "0.75 eV": 15, "1 eV": 23, "1.25 eV": 23, "1.5 eV": 17, "2 eV": 16, "3 eV": 11, "5 eV": 8.5}, "colour_CIELAB": {"L*": 75, "a*": -6, "b*": 6, "C*": 9}, "sunlight_absorbed_by_an_opaque_piece_percent": 50, "daylight_through_a_10_nm_film_percent": 27, "width_of_hyperbolic_range_eV": 0.0, "absorption_of_a_small_sphere_in_water_um2_per_um3": {"400 to 700 nm": 17, "700 to 1350 nm": 7.4}, "mean_interband_ε2_from_800_to_2500_nm": 20}, "ground_state": {"method": "r²SCAN", "program": "dft", "energy_above_hull_meV_per_atom": 2, "magnetic_order": "none"}, "notes_on_the_results": {"notes": ["The free electrons' plasma energy is 3.46 eV (3.9 along a, 2.0 along b and 4.1 along c). The plasmon is given for light polarised along c, where the crystal conducts best. That polarisation's ε₁ first rises through zero at 0.76 eV, but with an ε₂ of 12 that is too damped to count as a plasmon. The lowest zero that is sharp, or has little loss, is the plasmon at 13.24 eV.", "Up to 8 eV, the mean ε₂ of the transitions between bands has local peaks of 22 at 1.2 eV and 13 at 3.2 eV. For light polarised along c, the ε₂ of the transitions between bands is already over 1 at 0.3 eV, the lowest energy that is looked at, so no onset is given. A clear window, in which it stays under 1 just above the plasmon, is looked for only where the plasmon lies under 5 eV.", "At 633 nm, by axis, ε is 5.3 + 8.1i along a, 3.4 + 22i along b and 6.2 + 18i along c. Depending on the polarisation, it reflects 32% along a, 53% along b and 48% along c, a contrast of 20 points by the unrounded values.", "The absorption of a small sphere of it in water has no strong, clear peak between 0.5 and 5 eV, but rises to 59 μm² per μm³ by 5 eV. The sphere's plasmon needs ε₁ near −3.5 and a small ε₂.", "From 0.37 eV to 1.65 eV, ε₁ is negative for one polarisation and positive for another, and that is the widest of several such stretches. But to count as hyperbolic it has to be larger in size than ε₂ in both, and no such range is 0.05 eV wide. Within that stretch it comes nearest at 1.21 eV, where ε is −7.7 + 18i along a, 10 + 25i along b and 12 + 27i along c."]}, "run_times": {"this_property": ["r²SCAN single point with independent-particle optics (10 atoms, 256 k-points, 128-point k-mesh for the optics, 147 bands, k·p interpolation between the k-points): 2.1 min on 4 vCPUs (AMD EPYC)."]}}